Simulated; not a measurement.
{"material": "monolayer HfS₂ on Td-MoTe₂", "family": "contacts to monolayer semiconductors", "design": {"channel": "HfS2", "contact": "Td-MoTe2", "face": null}, "system": "monolayer HfS₂ on Td-MoTe₂", "channel": "HfS₂", "contact": "Td-MoTe₂", "contact_structure": "Td, of 1T′ sheets", "contact_face": "(001)", "method": "One unstrained sheet on a slab of the contact, relaxed in r²SCAN+rVV10 by our DFT code, with 0.1 eV of Gaussian smearing, from a structure that the learned potential PET-MAD had chosen and relaxed. The free sheet's HSE06 band edges, with spin–orbit shifts from r²SCAN in VASP, are placed by the electrostatic potential at the sheet's innermost atoms. The values are the cells' weighted mean.", "check_against_measurements": {"summary": "Against published spectra of 18 monolayers on clean conductors (such as those of Bruix et al.), hole barriers were 0.20 eV off (root mean square, and 0.64 at worst), and the change from one channel to another 0.13 eV off, while three monolayer transistors' electron barriers (Xing et al. and Liu et al.) were 0.16 to 0.63 eV under the calculated ones. The change from one contact to another is much less sure: in those spectra it was 0.23 eV off, no better than predicting no change (0.20), and in devices, mostly of thicker flakes that were calculated as one sheet, it was 0.34 eV off against 0.42, a gain that rests on one laboratory's series, with only 5 of 14 large calculated changes measured at half their size or more. One more measured contact gave no result, as its relaxation didn't settle. A later comparison, with one spectrum each of MoSSe, WSSe, PtTe₂, phosphorene, arsenene and PbI₂ (such as that of Sakano et al.), was worse: their hole barriers were 0.38 eV off (0.73 for phosphorene), and a change of channel 0.41 eV, against 0.73 for predicting none. Beyond those, only the dichalcogenides of Mo and W, PtSe₂, InSe and GaSe were compared. The other properties, the metallic compounds and most of the other contacts weren't.", "properties": {"electron barrier": {"bar": "missed, with an error of 0.23 eV in a change of contact in spectra, against 0.20 for predicting no change, though it met the bar in devices and, over all the spectra, for a change of channel", "least_change_taken_as_resolved": "0.45 eV"}, "hole barrier": {"bar": "missed, with an error of 0.23 eV in a change of contact in spectra, against 0.20 for predicting no change, though it met the bar in devices and, over all the spectra, for a change of channel", "least_change_taken_as_resolved": "0.45 eV"}}, "failed": {"a barrier's change between two contacts, against spectra": "an error in a change of 0.23 eV, against a bar of 0.40 and 0.20 for predicting no change, though it beat that against devices"}}, "limits": "This is an ideal, clean and static contact to an undoped sheet, unlike a metal that is evaporated straight onto one. The free sheet's edges are moved rigidly, which leaves out the contact's screening of the gap and the mixing of their states. Barriers read from transistors can be far lower. Only pure Fe, Co and Ni have spin, and no charge density wave is looked for, though a contact's free top layer can relax into one. The sheet can shift one thin slab's work function by up to about 0.3 eV.", "definitions": "The electron barrier is the sheet's conduction edge less the Fermi level, and the hole barrier the Fermi level less its valence edge. The spacing is between the two facing planes of atoms. The work of separation parts the two without letting either relax.", "free_sheet": {"structure": "1T", "lattice_A": [3.633, 3.633], "ionisation_energy_eV": 6.946, "electron_affinity_eV": 4.893}, "values": {"electron_barrier_eV": 0.264, "hole_barrier_eV": 1.789, "work_function_of_slab_underside_eV": 4.753, "vacuum_level_change_on_adding_sheet_eV": 0.392, "rigid_work_of_separation_J_per_m2": 0.254, "spacing_between_outer_planes_A": 3.318}, "cells": [{"contact_thickness": "2 layers", "contact_strains": [0.0403, -0.0046], "area_A2": 22.86, "weight": 0.301, "values": {"electron_barrier_eV": 0.262, "hole_barrier_eV": 1.791, "work_function_of_slab_underside_eV": 4.744, "vacuum_level_change_on_adding_sheet_eV": 0.391, "rigid_work_of_separation_J_per_m2": 0.271, "spacing_between_outer_planes_A": 3.192}, "largest_force_eV_per_A": 0.007, "structure_from_learned_potential": {"cell_A": [[3.633, 0.0, 0.0], [0.0, 6.293, 0.0], [0.0, 0.0, 31.048]], "symbols": ["Hf", "S", "S", "Hf", "S", "S", "Te", "Te", "Mo", "Mo", "Te", "Te", "Te", "Te", "Mo", "Mo", "Te", "Te"], "positions_A": [[0.008, 0.313, 22.625], [0.007, 2.417, 24.042], [1.825, 1.362, 21.179], [1.823, 3.463, 22.611], [1.825, 5.557, 24.048], [3.641, 4.512, 21.168], [0.007, 0.319, 18.067], [1.818, 3.489, 17.486], [1.822, 5.987, 16.141], [0.007, 1.958, 15.933], [0.006, 4.442, 14.636], [1.823, 1.333, 14.002], [1.817, 4.468, 11.069], [0.0, 1.291, 10.437], [0.0, 5.112, 9.14], [1.817, 2.848, 8.929], [1.817, 0.378, 7.59], [0.0, 3.483, 7.0]]}, "structure_after_dft": {"cell_A": [[3.633, 0.0, 0.0], [0.0, 6.293, 0.0], [0.0, 0.0, 31.048]], "symbols": ["Hf", "S", "S", "Hf", "S", "S", "Te", "Te", "Mo", "Mo", "Te", "Te", "Te", "Te", "Mo", "Mo", "Te", "Te"], "positions_A": [[0.008, 0.285, 22.606], [0.008, 2.385, 24.03], [1.824, 1.334, 21.159], [1.824, 3.433, 22.59], [1.824, 5.526, 24.034], [3.641, 4.482, 21.149], [0.001, 0.324, 17.962], [1.818, 3.51, 17.386], [1.818, 6.01, 16.042], [0.001, 1.97, 15.83], [0.001, 4.468, 14.555], [1.818, 1.362, 13.91], [1.817, 4.468, 11.18], [0.0, 1.291, 10.542], [0.0, 5.112, 9.263], [1.817, 2.848, 9.044], [1.817, 0.378, 7.709], [0.0, 3.483, 7.125]]}}, {"contact_thickness": "2 layers", "contact_strains": [0.0214, -0.0368], "area_A2": 217.21, "weight": 0.699, "values": {"electron_barrier_eV": 0.265, "hole_barrier_eV": 1.789, "work_function_of_slab_underside_eV": 4.757, "vacuum_level_change_on_adding_sheet_eV": 0.393, "rigid_work_of_separation_J_per_m2": 0.246, "spacing_between_outer_planes_A": 3.373}, "largest_force_eV_per_A": 0.017, "structure_from_learned_potential": {"cell_A": [[-1.817, 9.439, 0.0], [-21.799, -6.293, 0.0], [0.0, 0.0, 31.738]], "symbols": ["Hf", "S", "S", "Hf", "S", "S", "Hf", "S", "S", "Hf", "S", "S", "Hf", "S", "S", "Hf", "S", "S", "Hf", "S", "S", "Hf", "S", "S", "Hf", "S", "S", "Hf", "S", "S", "Hf", "S", "S", "Hf", "S", "S", "Hf", "S", "S", "Hf", "S", "S", "Hf", "S", "S", "Hf", "S", "S", "Hf", "S", "S", "Hf", "S", "S", "Hf", "S", "S", "Te", "Te", "Te", "Te", "Te", "Te", "Te", "Te", "Te", "Te", "Te", "Te", "Te", "Te", "Te", "Te", "Te", "Te", "Te", "Te", "Mo", "Mo", "Mo", "Mo", "Mo", "Mo", "Mo", "Mo", "Mo", "Mo", "Mo", "Mo", "Mo", "Mo", "Mo", "Mo", "Mo", "Mo", "Mo", "Mo", "Te", "Te", "Te", "Te", "Te", "Te", "Te", "Te", "Te", "Te", "Te", "Te", "Te", "Te", "Te", "Te", "Te", "Te", "Te", "Te", "Te", "Te", "Te", "Te", "Te", "Te", "Te", "Te", "Te", "Te", "Te", "Te", "Te", "Te", "Te", "Te", "Te", "Te", "Te", "Te", "Mo", "Mo", "Mo", "Mo", "Mo", "Mo", "Mo", "Mo", "Mo", "Mo", "Mo", "Mo", "Mo", "Mo", "Mo", "Mo", "Mo", "Mo", "Mo", "Mo", "Te", "Te", "Te", "Te", "Te", "Te", "Te", "Te", "Te", "Te", "Te", "Te", "Te", "Te", "Te", "Te", "Te", "Te", "Te", "Te"], "positions_A": [[-33.357, 1.53, 23.206], [-33.383, 3.626, 24.64], [-31.502, 2.582, 21.814], [-35.172, 4.678, 23.189], [-35.202, 6.776, 24.621], [-33.337, 5.73, 21.772], [-29.72, 1.535, 23.291], [-29.745, 3.637, 24.711], [-27.902, 2.593, 21.846], [-31.542, 4.682, 23.25], [-31.57, 6.768, 24.691], [-29.709, 5.739, 21.839], [-33.361, 7.822, 23.232], [-33.389, 9.919, 24.668], [-31.511, 8.872, 21.854], [-26.103, 1.542, 23.316], [-26.097, 3.647, 24.738], [-24.307, 2.597, 21.876], [-27.913, 4.684, 23.306], [-27.912, 6.786, 24.738], [-26.098, 5.752, 21.886], [-29.722, 7.825, 23.31], [-29.737, 9.929, 24.735], [-27.912, 8.89, 21.863], [-24.282, 4.699, 23.309], [-24.257, 6.808, 24.718], [-22.497, 5.74, 21.804], [-26.099, 7.848, 23.311], [-26.083, 9.946, 24.731], [-24.306, 8.892, 21.827], [-20.658, 4.702, 23.22], [-20.63, 6.802, 24.645], [-18.863, 5.743, 21.749], [-22.472, 7.844, 23.248], [-22.44, 9.953, 24.669], [-20.68, 8.9, 21.783], [-24.283, 10.989, 23.278], [-24.254, 13.096, 24.696], [-22.5, 12.04, 21.783], [-17.016, 4.692, 23.164], [-17.006, 6.791, 24.591], [-15.192, 5.732, 21.711], [-18.836, 7.844, 23.188], [-18.817, 9.948, 24.605], [-17.03, 8.874, 21.714], [-20.653, 11.0, 23.201], [-20.629, 13.098, 24.62], [-18.844, 12.035, 21.722], [-13.375, 4.687, 23.165], [-13.398, 6.779, 24.598], [-11.532, 5.738, 21.75], [-15.2, 7.834, 23.149], [-15.209, 9.924, 24.588], [-13.356, 8.879, 21.733], [-17.017, 10.98, 23.154], [-17.015, 13.08, 24.584], [-15.177, 12.022, 21.734], [0.016, -0.147, 18.473], [-2.755, 2.01, 18.451], [-5.463, 4.264, 18.492], [-9.119, -0.773, 18.476], [-8.194, 6.485, 18.471], [-11.819, 1.439, 18.478], [-15.444, -3.61, 18.476], [-14.556, 3.632, 18.474], [-18.173, -1.447, 18.457], [-20.899, 0.765, 18.477], [-2.287, 5.669, 17.942], [-4.999, 7.875, 17.937], [-5.929, 0.658, 17.949], [-11.365, 5.062, 17.919], [-8.642, 2.867, 17.937], [-12.278, -2.174, 17.934], [-17.728, 2.209, 17.913], [-14.998, 0.023, 17.915], [-18.626, -5.033, 17.931], [-21.364, -2.83, 17.922], [-22.683, 1.38, 16.514], [-1.762, 0.421, 16.501], [-4.536, 2.664, 16.511], [-8.148, -2.361, 16.51], [-7.232, 4.866, 16.52], [-10.876, -0.166, 16.509], [-16.325, 4.227, 16.509], [-13.592, 2.031, 16.513], [-17.216, -3.037, 16.498], [-19.955, -0.828, 16.505], [-20.92, -5.106, 16.298], [-1.872, 3.396, 16.308], [-4.578, 5.605, 16.312], [-8.222, 0.59, 16.317], [-5.491, -1.611, 16.313], [-10.938, 2.784, 16.306], [-14.574, -2.26, 16.304], [-13.672, 4.988, 16.31], [-17.3, -0.074, 16.3], [-20.032, 2.132, 16.307], [-3.181, 7.591, 14.9], [-4.092, 0.377, 14.917], [-6.831, 2.586, 14.912], [-10.458, -2.453, 14.913], [-9.544, 4.79, 14.92], [-13.182, -0.254, 14.913], [-18.628, 4.122, 14.905], [-15.904, 1.936, 14.918], [-19.531, -3.107, 14.902], [-22.266, -0.905, 14.914], [-21.801, 2.724, 14.337], [-0.908, 1.8, 14.343], [-3.64, 4.003, 14.342], [-7.265, -1.005, 14.349], [-6.358, 6.221, 14.352], [-9.992, 1.186, 14.342], [-13.626, -3.861, 14.341], [-12.718, 3.387, 14.346], [-16.348, -1.668, 14.334], [-19.077, 0.532, 14.342], [-1.508, 6.878, 11.141], [-2.416, -0.358, 11.141], [-5.141, 1.844, 11.141], [-10.591, 6.249, 11.141], [-7.866, 4.047, 11.141], [-11.499, -0.988, 11.141], [-16.949, 3.417, 11.141], [-14.224, 1.215, 11.141], [-17.857, -3.82, 11.141], [-20.582, -1.617, 11.141], [-21.054, -5.26, 10.568], [-1.98, 3.235, 10.568], [-4.704, 5.438, 10.568], [-8.338, 0.404, 10.568], [-7.429, 7.64, 10.568], [-11.063, 2.606, 10.568], [-14.696, -2.428, 10.568], [-13.788, 4.809, 10.568], [-17.421, -0.226, 10.568], [-20.146, 1.977, 10.568], [-2.498, 8.495, 9.168], [-3.407, 1.258, 9.168], [-6.132, 3.46, 9.168], [-9.765, -1.574, 9.168], [-8.856, 5.663, 9.168], [-12.49, 0.629, 9.168], [-16.123, -4.406, 9.168], [-15.215, 2.831, 9.168], [-18.848, -2.203, 9.168], [-21.573, -0.001, 9.168], [-2.443, 5.582, 8.968], [-5.168, 7.785, 8.968], [-6.076, 0.548, 8.968], [-11.526, 4.953, 8.968], [-8.801, 2.75, 8.968], [-12.434, -2.284, 8.968], [-17.884, 2.121, 8.968], [-15.159, -0.081, 8.968], [-18.793, -5.116, 8.968], [-21.518, -2.913, 8.968], [-22.035, 2.348, 7.551], [-1.144, 1.404, 7.551], [-3.869, 3.606, 7.551], [-7.502, -1.428, 7.551], [-6.594, 5.809, 7.551], [-10.227, 0.774, 7.551], [-15.677, 5.179, 7.551], [-12.952, 2.977, 7.551], [-16.586, -2.058, 7.551], [-19.31, 0.145, 7.551], [-3.439, 7.191, 7.0], [-4.347, -0.046, 7.0], [-7.072, 2.157, 7.0], [-10.706, -2.877, 7.0], [-9.797, 4.36, 7.0], [-13.43, -0.675, 7.0], [-18.88, 3.73, 7.0], [-16.155, 1.528, 7.0], [-19.789, -3.507, 7.0], [-22.514, -1.304, 7.0]]}, "structure_after_dft": {"cell_A": [[-1.817, 9.439, 0.0], [-21.799, -6.293, 0.0], [0.0, 0.0, 31.738]], "symbols": ["Hf", "S", "S", "Hf", "S", "S", "Hf", "S", "S", "Hf", "S", "S", "Hf", "S", "S", "Hf", "S", "S", "Hf", "S", "S", "Hf", "S", "S", "Hf", "S", "S", "Hf", "S", "S", "Hf", "S", "S", "Hf", "S", "S", "Hf", "S", "S", "Hf", "S", "S", "Hf", "S", "S", "Hf", "S", "S", "Hf", "S", "S", "Hf", "S", "S", "Hf", "S", "S", "Te", "Te", "Te", "Te", "Te", "Te", "Te", "Te", "Te", "Te", "Te", "Te", "Te", "Te", "Te", "Te", "Te", "Te", "Te", "Te", "Mo", "Mo", "Mo", "Mo", "Mo", "Mo", "Mo", "Mo", "Mo", "Mo", "Mo", "Mo", "Mo", "Mo", "Mo", "Mo", "Mo", "Mo", "Mo", "Mo", "Te", "Te", "Te", "Te", "Te", "Te", "Te", "Te", "Te", "Te", "Te", "Te", "Te", "Te", "Te", "Te", "Te", "Te", "Te", "Te", "Te", "Te", "Te", "Te", "Te", "Te", "Te", "Te", "Te", "Te", "Te", "Te", "Te", "Te", "Te", "Te", "Te", "Te", "Te", "Te", "Mo", "Mo", "Mo", "Mo", "Mo", "Mo", "Mo", "Mo", "Mo", "Mo", "Mo", "Mo", "Mo", "Mo", "Mo", "Mo", "Mo", "Mo", "Mo", "Mo", "Te", "Te", "Te", "Te", "Te", "Te", "Te", "Te", "Te", "Te", "Te", "Te", "Te", "Te", "Te", "Te", "Te", "Te", "Te", "Te"], "positions_A": [[-33.359, 1.537, 23.15], [-33.391, 3.628, 24.595], [-31.493, 2.592, 21.773], [-35.173, 4.686, 23.132], [-35.209, 6.779, 24.572], [-33.328, 5.741, 21.726], [-29.722, 1.542, 23.259], [-29.756, 3.64, 24.691], [-27.898, 2.6, 21.83], [-31.542, 4.688, 23.206], [-31.578, 6.771, 24.661], [-29.698, 5.744, 21.813], [-33.361, 7.829, 23.184], [-33.398, 9.922, 24.63], [-31.504, 8.882, 21.818], [-26.1, 1.544, 23.296], [-26.097, 3.647, 24.73], [-24.306, 2.602, 21.854], [-27.913, 4.686, 23.289], [-27.919, 6.79, 24.727], [-26.096, 5.752, 21.874], [-29.723, 7.83, 23.284], [-29.743, 9.932, 24.718], [-27.906, 8.894, 21.846], [-24.278, 4.699, 23.294], [-24.251, 6.811, 24.707], [-22.506, 5.742, 21.78], [-26.097, 7.847, 23.296], [-26.079, 9.948, 24.72], [-24.311, 8.893, 21.805], [-20.655, 4.704, 23.18], [-20.619, 6.804, 24.612], [-18.87, 5.746, 21.697], [-22.47, 7.847, 23.216], [-22.434, 9.954, 24.645], [-20.69, 8.898, 21.743], [-24.28, 10.99, 23.249], [-24.243, 13.097, 24.678], [-22.504, 12.039, 21.752], [-17.015, 4.696, 23.1], [-16.999, 6.792, 24.537], [-15.193, 5.736, 21.648], [-18.832, 7.846, 23.136], [-18.811, 9.949, 24.561], [-17.033, 8.882, 21.654], [-20.652, 11.0, 23.16], [-20.621, 13.102, 24.58], [-18.853, 12.034, 21.668], [-13.377, 4.694, 23.103], [-13.405, 6.784, 24.543], [-11.529, 5.742, 21.696], [-15.199, 7.842, 23.078], [-15.209, 9.926, 24.532], [-13.351, 8.886, 21.671], [-17.017, 10.988, 23.092], [-17.014, 13.084, 24.53], [-15.18, 12.028, 21.673], [0.011, -0.065, 18.386], [-2.741, 2.113, 18.387], [-5.465, 4.339, 18.404], [-9.12, -0.702, 18.379], [-8.199, 6.556, 18.384], [-11.821, 1.502, 18.376], [-15.44, -3.538, 18.368], [-14.55, 3.701, 18.373], [-18.157, -1.361, 18.363], [-20.888, 0.85, 18.39], [-2.269, 5.788, 17.835], [-4.992, 7.997, 17.83], [-5.912, 0.763, 17.834], [-11.356, 5.166, 17.804], [-8.632, 2.968, 17.822], [-12.265, -2.07, 17.807], [-17.707, 2.32, 17.797], [-14.983, 0.128, 17.793], [-18.608, -4.914, 17.811], [-21.34, -2.71, 17.821], [-22.651, 1.486, 16.44], [-1.76, 0.547, 16.435], [-4.496, 2.758, 16.444], [-8.133, -2.268, 16.424], [-7.216, 4.966, 16.443], [-10.855, -0.073, 16.416], [-16.298, 4.322, 16.413], [-13.572, 2.128, 16.418], [-17.194, -2.929, 16.406], [-19.926, -0.72, 16.426], [-20.89, -5.029, 16.221], [-1.823, 3.467, 16.236], [-4.548, 5.676, 16.241], [-8.185, 0.648, 16.229], [-5.458, -1.55, 16.232], [-10.903, 2.846, 16.218], [-14.536, -2.195, 16.206], [-13.633, 5.048, 16.215], [-17.26, -0.002, 16.207], [-19.988, 2.2, 16.222], [-3.136, 7.667, 14.873], [-4.045, 0.442, 14.871], [-6.772, 2.647, 14.873], [-10.406, -2.394, 14.85], [-9.491, 4.849, 14.863], [-13.129, -0.191, 14.844], [-18.58, 4.192, 14.846], [-15.853, 2.001, 14.847], [-19.486, -3.036, 14.851], [-22.215, -0.832, 14.87], [-21.748, 2.827, 14.267], [-0.855, 1.896, 14.271], [-3.581, 4.102, 14.281], [-7.207, -0.921, 14.269], [-6.3, 6.31, 14.278], [-9.93, 1.276, 14.259], [-13.567, -3.771, 14.25], [-12.656, 3.476, 14.257], [-16.293, -1.572, 14.245], [-19.025, 0.627, 14.258], [-1.508, 6.878, 11.251], [-2.416, -0.358, 11.251], [-5.141, 1.844, 11.251], [-10.591, 6.249, 11.251], [-7.866, 4.047, 11.251], [-11.499, -0.988, 11.251], [-16.949, 3.417, 11.251], [-14.224, 1.215, 11.251], [-17.857, -3.82, 11.251], [-20.582, -1.617, 11.251], [-21.054, -5.26, 10.65], [-1.98, 3.235, 10.65], [-4.704, 5.438, 10.65], [-8.338, 0.404, 10.65], [-7.429, 7.64, 10.65], [-11.063, 2.606, 10.65], [-14.696, -2.428, 10.65], [-13.788, 4.809, 10.65], [-17.421, -0.226, 10.65], [-20.146, 1.977, 10.65], [-2.498, 8.495, 9.292], [-3.407, 1.258, 9.292], [-6.132, 3.46, 9.292], [-9.765, -1.574, 9.292], [-8.856, 5.663, 9.292], [-12.49, 0.629, 9.292], [-16.123, -4.406, 9.292], [-15.215, 2.831, 9.292], [-18.848, -2.203, 9.292], [-21.573, -0.001, 9.292], [-2.443, 5.582, 9.078], [-5.168, 7.785, 9.078], [-6.076, 0.548, 9.078], [-11.526, 4.953, 9.078], [-8.801, 2.75, 9.078], [-12.434, -2.284, 9.078], [-17.884, 2.121, 9.078], [-15.159, -0.081, 9.078], [-18.793, -5.116, 9.078], [-21.518, -2.913, 9.078], [-22.035, 2.348, 7.703], [-1.144, 1.404, 7.703], [-3.869, 3.606, 7.703], [-7.502, -1.428, 7.703], [-6.594, 5.809, 7.703], [-10.227, 0.774, 7.703], [-15.677, 5.179, 7.703], [-12.952, 2.977, 7.703], [-16.586, -2.058, 7.703], [-19.31, 0.145, 7.703], [-3.439, 7.191, 7.123], [-4.347, -0.046, 7.123], [-7.072, 2.157, 7.123], [-10.706, -2.877, 7.123], [-9.797, 4.36, 7.123], [-13.43, -0.675, 7.123], [-18.88, 3.73, 7.123], [-16.155, 1.528, 7.123], [-19.789, -3.507, 7.123], [-22.514, -1.304, 7.123]]}}], "notes_on_the_results": {"notes": ["in the slab's own method the sheet's conduction edge lies at +0.08 eV from the Fermi level, so with 0.1 eV of smearing electrons enter that band and hold the Fermi level there; the electron barrier uses HSE06's edge with its spin–orbit shift, which lies at +0.19 eV from that one"]}, "run_times": ["starting structure from the learned potential PET-MAD, 2 runs (18 to 177 atoms): 20 to 91 s each on 16 vCPUs (AMD EPYC).", "r²SCAN+rVV10 relaxation in our DFT code (18 atoms): 121 s on 16 vCPUs (AMD EPYC).", "r²SCAN+rVV10 single point in our DFT code (18 atoms): 80 s on 16 vCPUs (AMD EPYC).", "r²SCAN+rVV10 single points on the whole and its two parts in our DFT code (18 atoms): 49 s on 16 vCPUs (AMD EPYC).", "r²SCAN+rVV10 relaxation in our DFT code, 2 runs (177 atoms): 5,241 to 5,914 s each on 60 vCPUs (AMD EPYC, Intel Xeon).", "r²SCAN+rVV10 single point in our DFT code (177 atoms): 383 s on 60 vCPUs (Intel Xeon).", "r²SCAN+rVV10 single points on the whole and its two parts in our DFT code (177 atoms): 1,869 s on 60 vCPUs (Intel Xeon)."]}